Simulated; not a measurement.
{"formula": "Cu2ZnSiTe2S2", "space_group": "C2", "property": "point defect", "of": {"defect": "interstitial H"}, "method": {"name": "HSE06 supercell at one k-point, with the atoms held where r²SCAN left them after a search in PBEsol, and corrected for its size", "program": "VASP 6.6.1, with our DFT code for the band gap and the permittivities, and pydefect 0.10.1 for the correction", "known_error": "Hydrogen's levels were 0.09 eV from measured ones on average in eight semiconductors."}, "notes": ["Charges from +1 to −1 were calculated, in a supercell of 48 atoms whose images lie 10.5 Å apart. There, at one mean-value k-point, away from Γ, VASP relaxed twelve defect structures with PBEsol, and then, with r²SCAN, the best at each charge that the defect held. A relaxation stops, often at its first step in the second functional, once it is predicted to gain under 4 meV more in the first or 8 meV in the second, and that gain is counted. One that runs out of steps may have up to 50 meV left. The size correction (after Kumagai and Oba) uses a static permittivity of 10.8 to 11.4 by axis.", "Only its likeliest places were calculated, so a lower one may have been missed. Only the nearest neighbours are listed, so longer bonds may be left out.", "The remaining notes are on the crystal's structure and ground state.", "r²SCAN puts Cu's and Ag's filled d levels too high, so such a compound's gap is typically 0.6 to 1.1 eV too narrow, and can close."], "structure": {"cell": {"a": 12.405, "b": 5.602, "c": 5.575, "beta": 115.35}, "sites": [["Cu", "4c", 0.2496, 0, 0.3062], ["Zn", "2a", 0, 0.4745, 0], ["Si", "2b", 0, 0.0402, 0.5], ["Te", "4c", 0.1335, 0.7689, 0.871], ["S", "4c", 0.1192, 0.245, 0.383]], "relaxed_in": "r²SCAN", "starting_structure": "a calculated one from the Open Quantum Materials Database"}, "values": {"host_band_gap_eV": 1.78, "stable_charges": [1, -1], "transition_levels": [{"charges": "+1/-1", "above_valence_band_eV": 0.66, "below_conduction_band_eV": 1.12}]}, "ground_state": {"method": "r²SCAN", "program": "our DFT code", "energy_above_hull_meV_per_atom": 54, "magnetic_order": "none"}, "notes_on_the_results": {"notes": ["VASP then ran HSE06 on three of the defect's structures and on the perfect cell, with the atoms held. Those are the states that were stable in r²SCAN or might become so, and the hybrid hasn't tested any other charge. The valence-band top is the perfect cell's highest level, moved by r²SCAN's step from its k-point to the true top, and the gap of 1.8 eV is HSE06's by our DFT code. These values leave out spin–orbit coupling, which narrows the ground state's gap by 0.07 eV.", "As the Fermi level rises through the gap, the defect's charge goes from +1 to −1. (+1/−1) lies 0.66 eV above the valence-band top and 1.12 eV below the conduction-band bottom. It takes more than one electron at once (negative U), and there the charge 0 lies 0.58 eV higher by a hydrogen-like estimate.", "Counting from the valence-band top, the study from r²SCAN's energies, in the same gap, has (+1/−1) at 0.63 eV.", "At a charge of +1, it has 1 S at 1.37 Å, and one Cu atom has moved 0.8 Å away from it. At a charge of −1, it has 1 Si at 1.48 Å."]}, "run_times": {"this_property": ["Our DFT code, r²SCAN single point (8 atoms, 48 k-points): 9 s on 4 vCPUs (Intel Xeon 6975P-C).", "Our DFT code, HSE06 single point with band energies (8 atoms, 100 k-points, bands at 3 k-points): 2.0 min on 16 vCPUs (AMD EPYC).", "Our DFT code, r²SCAN single point with band energies (8 atoms, 135 k-points, bands at 4 k-points): 13 s on 4 vCPUs (AMD EPYC).", "Our DFT code, r²SCAN DFPT Γ-point phonons, permittivity and Born charges with their ground state (8 atoms, 128 k-points, further k-points of its own for the field's response): 2.9 min on 4 vCPUs (AMD EPYC 9R45).", "pydefect, finite-size charge corrections, 14 runs: 2 to 4 s each on 4 vCPUs, summing to 35 s.", "Its runs, timed or not, include those on the perfect crystal, and the semilocal search for the defect's structures."]}}